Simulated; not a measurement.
{"formula": "NaFeO2", "space_group": "Pna2_1", "property": "Bader charges", "method": {"name": "r²SCAN+U (U = 2.5 eV on Fe), with Bader's analysis of the density", "program": "our DFT code", "known_error": "In our tests on over 100 crystals, our DFT code's and VASP's mean charges of an element differed by 0.01 e in the median, and by about 0.3 e at most, in perchlorates, where our DFT code's match a calculation with all the electrons."}, "notes": ["A Bader charge is not an oxidation state: in a salt it's usually smaller, and in an alloy it also counts how the atoms share the space.", "Our own script averages the atoms' charges, and gives any maximum of the density on a bond between two like atoms of a non-metal or metalloid to those atoms.", "The remaining notes are on the crystal's structure and ground state.", "In our tests on oxides, the gap in r²SCAN with a U missed measured ones by 0.5 eV on average, and was about as often too wide as too narrow.", "r²SCAN+U can choose the wrong magnetic order, or give one to a crystal that really has none."], "structure": {"cell": {"a": 5.693, "b": 7.106, "c": 5.373}, "sites": [["Na", "4a", 0.0765, 0.1223, 0], ["Fe", "4a", 0.0691, 0.6268, 0.0135], ["O", "4a", 0.0452, 0.5897, 0.3575], ["O", "4a", 0.1129, 0.1611, 0.4316]], "relaxed_in": "r²SCAN+U (U = 2.5 eV on Fe)", "starting_structure": "a measured one from the Crystallography Open Database"}, "values": {"mean_charges_e": {"Na": 0.87, "Fe": 1.78, "O": -1.33}, "mean_basin_volumes_Å3": {"Na": 8.9, "Fe": 10.0, "O": 17.7}}, "ground_state": {"method": "r²SCAN+U", "program": "our DFT code", "energy_above_hull_meV_per_atom": 0, "magnetic_order": "antiferromagnetic"}, "run_times": {"this_property": ["Our DFT code, r²SCAN+U single point with Bader charges (16 atoms, 200 k-points, spin-polarised): 45 s on 16 vCPUs (AMD EPYC)."]}}